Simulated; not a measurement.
{"formula": "Pb2Np3S8", "space_group": "C2/m", "property": "magnetic ordering temperature, exchange couplings and magnons", "method": {"name": "r²SCAN+rVV10 fit to collinear orders' energies, with a classical Monte Carlo", "program": "The DFT code and UppASD 6.0.2", "known_error": "Our tests had too few crystals with such spins to give its error."}, "notes": ["These values belong to the calculated collinear order, which may well not be the real one, and another order would have others.", "The couplings are from the energies of collinear orders, with the relaxed crystal held. 18 runs were made, in cells of up to 26 atoms. The k-meshes have 30 to 60 points.", "The Curie–Weiss temperature is much rougher than an ordering temperature, and can have the wrong sign where couplings compete.", "With the same couplings, quantum spins S would have mean-field and Curie–Weiss temperatures (S + 1)/S times as large as these classical ones.", "An element's sites are numbered as they come in the structure.", "The remaining notes are on the crystal's structure and ground state.", "A partly filled 5f shell has several states in r²SCAN, and a calculation can end in one that is up to 0.1 eV per atom above the lowest, with another gap and another ranking of the magnetic orders.", "The ground state's moments on neptunium are the spins alone, without the orbital moments that spin–orbit coupling brings. The real moments on neptunium, and their order, may be quite different, or they may vanish.", "r²SCAN puts the filled 5f levels of neptunium too high and the empty ones too low, so the real gap may be much wider than r²SCAN's.", "r²SCAN+rVV10 can choose the wrong magnetic order, or give one to a crystal that really has none."], "caution": "Some of these results are doubtful; see the notes after them.", "values": {"neel_temperature_K": null}, "structure": {"cell": {"a": 14.085, "b": 8.028, "c": 6.882, "beta": 109.22}, "sites": [["Pb", "4i", 0.2691, 0, 0.841], ["Np", "2a", 0, 0, 0], ["Np", "4h", 0, 0.2582, 0.5], ["S", "4i", 0.1071, 0, 0.4088], ["S", "4i", 0.3846, 0, 0.5536], ["S", "8j", 0.1139, 0.2294, 0.9004]], "relaxed_in": "r²SCAN+rVV10", "starting_structure": "a calculated one from the Alexandria database"}, "ground_state": {"method": "r²SCAN+rVV10", "program": "dft", "energy_above_hull_meV_per_atom": 95, "magnetic_order": "antiferromagnetic"}, "notes_on_the_results": {"notes": ["The fit is too poor for any of the figures below to be given as a value. Such a misfit comes from couplings of more than two spins, from orbitals that are filled differently in different orders, or from longer couplings than could be fitted.", "They are fitted to E = −Σ J e·e over pairs of unit vectors, so a positive J favours parallel spins. There are 7 couplings, out to 7.0 Å, which take in those of longer bonds. Of the couplings, 6 are too small to tell from none, and taken as none. The fit misses the energies by 44 meV per spin, where those energies span 170 meV per spin. The spins are Np1 3.0 and Np2 3.0 μB, by the orders' net moments. Spin–orbit coupling is left out, and the functional describes the f moments of Np badly, so what follows may be far from the truth.", "The chief couplings in meV, each with the first atom's number of such neighbours and how their spins lie: Np1–Np2 −47.3 (4 at 4.02 Å, half opposed).", "All of one atom's couplings add up to: Np1 0.00, Np2 0.00 meV. In such a sum each counts as positive where it favours this order. In the model, parallel spins lie 63 meV per spin above this order, with the structure held.", "Cooled in UppASD, the model ends in a spiral or canted state, 63 meV per spin below this order. In that state the Np1–Np2 pairs at 4.02 Å that are parallel in this order have a mean cosine of −1.00. The gain is under twice what the fit misses its own energies by, so it doesn't show which state is really lower.", "In a classical Monte Carlo (UppASD) the cooled state orders at 23 K, against 517 K in mean field. That state isn't the collinear order that was calculated. Its couplings of over a twentieth of the strongest join the spins only into chains. The Monte Carlo's figure then rests on what little holds the order together, and on the shape of the sample that was simulated, so it isn't given as a value. Whether and where the real crystal orders would also depend on quantum fluctuations and on the anisotropy, which is left out. The Curie–Weiss temperature is −488 K for these classical spins."]}, "run_times": {"this_property": ["r²SCAN+rVV10 single point, 18 runs (spin-polarised): from 46 s (13 atoms, 60 k-points) to 17 min (26 atoms, 36 k-points) on 16 vCPUs, summing to 64 min.", "UppASD, classical Heisenberg Monte Carlo temperature scan with the model's ground state (6 spins and 8 couplings per cell, supercells of some thousands of spins): 1.9 min on 16 vCPUs (AMD EPYC).", "Together these used 18 vCPU-hours."]}}